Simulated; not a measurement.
{"series": "CCHC* → CHC* + C* on Ir(211)", "what_changes": "the layer that covers the face", "about": "These values are gathered from the members' own records, and the series may have further members that aren't given here. A pair of members is compared in the methods that have both. The methods disagree on it if two put it in opposite orders, each by more than any stated margin, and it's otherwise too close to tell if one is within that margin. Signs are counted likewise. A percentage is null where the mean size is within the margin. Agreement between methods doesn't show that they're right.", "quantities": [{"quantity": "the top above the reactants, in eV", "methods_and_checks": ["Plane-wave PAW DFT. rev-vdW-DF2 made the structures and vibrations, from starts that learned potentials proposed, and r²SCAN+rVV10, optB88-vdW and RPBE are single points on those structures. optB88-vdW is close kin to rev-vdW-DF2, so their agreement shows little. RPBE has no dispersion, so it binds large fragments too weakly, to the slab and to each other. A star marks what is adsorbed. Energies are electronic, with no zero-point energy unless they say so. PET-MAD ran with D3 dispersion. A covered cell keeps its whole layer, and no barrier to getting through that is counted. Against 15 barriers of small molecules on Ru, Rh, Ir and NiAl, derived from measurements (three are those of functionals that match molecular beams, one of them RPBE), the mean absolute error was 0.41 eV (46% of the mean size) in rev-vdW-DF2, 0.50 (55%) in r²SCAN+rVV10, 0.35 (39%) in optB88-vdW and 0.16 (18%) in RPBE. On average rev-vdW-DF2 put the 7 from the gas 0.56 eV (77%) too low, the 5 splittings on the surface 0.29 eV (31%) too low and the 3 recombinations 0.28 eV (22%) too high. In rev-vdW-DF2, 29 differences between them of over 0.2 eV (0.87 on average) were 58% off, and 86% had the right sign. So rev-vdW-DF2 missed our pass mark (0.2 eV and 25%, with differences under 50% off and 85% right in sign). RPBE met it. Trends between faces are barely tested. No measured case had a halogen, a precursor or a large ligand, or was on Mo or a silicide. That check is of clean faces. Among spectators only two values were checked, water's binding among O on Ru and CO's barrier to burning among O on Rh (with 0.44 of a layer, against the measured 0.5), and the mean absolute error was 0.18 eV (20% of the mean size) in rev-vdW-DF2, 0.33 (37%) in r²SCAN+rVV10, 0.18 (21%) in optB88-vdW and 0.27 (30%) in RPBE. These are too few for a pass."], "members": [{"member": "none", "rev-vdW-DF2": 1.23, "r²SCAN+rVV10": 1.31, "optB88-vdW": 1.19, "RPBE": 1.16}, {"member": "O*, 6 in the cell, or 5.5 a nm²", "rev-vdW-DF2": 1.43, "r²SCAN+rVV10": 1.43, "optB88-vdW": 1.29, "RPBE": 1.59}], "agreement": {"margin": 0.05, "all methods but RPBE": {"on_each_member's_sign": {"agree": 2, "disagree": 0}, "on_each_pair's_order": {"agree": 1, "disagree": 0}}, "all methods": {"on_each_member's_sign": {"agree": 2, "disagree": 0}, "on_each_pair's_order": {"agree": 1, "disagree": 0}}, "r²SCAN+rVV10 against rev-vdW-DF2": {"on_each_member's_sign": {"agree": 2, "disagree": 0}, "on_each_pair's_order": {"agree": 1, "disagree": 0}, "mean_difference": 0.04, "mean_absolute_difference_as_percent_of_the_mean_size": 3.0, "mean_absolute_difference_in_changes_between_members_as_percent_of_their_mean_size": 40.0}, "optB88-vdW against rev-vdW-DF2": {"on_each_member's_sign": {"agree": 2, "disagree": 0}, "on_each_pair's_order": {"agree": 1, "disagree": 0}, "mean_difference": -0.09, "mean_absolute_difference_as_percent_of_the_mean_size": 6.8, "mean_absolute_difference_in_changes_between_members_as_percent_of_their_mean_size": 50.0}, "RPBE against rev-vdW-DF2": {"on_each_member's_sign": {"agree": 2, "disagree": 0}, "on_each_pair's_order": {"agree": 1, "disagree": 0}, "mean_difference": 0.045, "mean_absolute_difference_as_percent_of_the_mean_size": 8.6, "mean_absolute_difference_in_changes_between_members_as_percent_of_their_mean_size": 115.0}}}]}